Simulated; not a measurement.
{"formula": "C5H6NO7V3", "space_group": "P2_1", "property": "band gap", "method": {"name": "HSE06, without phonons or spin–orbit coupling", "program": "dft", "known_error": "In our tests on seven magnetic oxides of Ti or V, HSE06's gap was 0.9 to 2.2 eV wider than the measured one."}, "notes": ["Whether the gap is direct is judged in the zone of the magnetic cell, which is twice as large as the crystal's primitive cell and folds its bands.", "Excitations within a partly filled d shell can absorb light far below this gap.", "The remaining notes are on the crystal's structure and ground state.", "r²SCAN+rVV10 can choose the wrong magnetic order, or give one to a crystal that really has none."], "structure": {"cell": {"a": 7.465, "b": 6.599, "c": 9.962, "beta": 98.46}, "sites": [["N", "2a", 0.1465, 0.015, 0.1833], ["H", "2a", 0.0889, 0.3075, 0.1193], ["H", "2a", 0.0837, 0.0377, 0.2686], ["H", "2a", 0.2382, 0.2602, 0.9092], ["H", "2a", 0.2103, 0.7216, 0.2467], ["H", "2a", 0.3748, 0.9212, 0.8724], ["H", "2a", 0.3632, 0.6489, 0.0436], ["V", "2a", 0.1377, 0.0503, 0.5628], ["V", "2a", 0.2716, 0.5442, 0.6395], ["V", "2a", 0.4627, 0.3283, 0.4404], ["C", "2a", 0.1511, 0.1669, 0.0944], ["C", "2a", 0.2339, 0.1375, 0.981], ["C", "2a", 0.2222, 0.8334, 0.169], ["C", "2a", 0.3109, 0.9495, 0.9617], ["C", "2a", 0.3057, 0.7965, 0.0569], ["O", "2a", 0.0115, 0.5438, 0.5872], ["O", "2a", 0.0268, 0.061, 0.6878], ["O", "2a", 0.2768, 0.8269, 0.579], ["O", "2a", 0.2762, 0.2708, 0.561], ["O", "2a", 0.3013, 0.5322, 0.8012], ["O", "2a", 0.3617, 0.4159, 0.2998], ["O", "2a", 0.5023, 0.542, 0.5716]], "relaxed_in": "r²SCAN+rVV10", "starting_structure": "a measured one from the Crystallography Open Database"}, "values": {"band_gap_eV": 3.04, "gap_type": "indirect, but nearly direct", "least_direct_gap_eV": 3.05, "sizes_of_the_largest_moments_within_atomic_spheres_μB": {"V": 0.67}}, "ground_state": {"method": "r²SCAN+rVV10", "program": "dft", "energy_above_hull_meV_per_atom": 144, "band_gap_eV": 1.2, "magnetic_order": "antiferromagnetic"}, "run_times": {"this_property": ["HSE06 single point with band energies (88 atoms, 4 k-points, bands at 7 k-points, spin-polarised): 4.7 min on 32 vCPUs (AMD EPYC)."]}}